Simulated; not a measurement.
{"formula": "FeRh6Ir", "space_group": "P4/mmm", "property": "magnetocrystalline anisotropy and orbital moments", "method": {"name": "r²SCAN with spin–orbit coupling, in the projected form, by second variation, summed by tetrahedra", "program": "dft", "known_error": "On 20 ferromagnetic metals in our tests, given their measured structures and orders, it had the measured easy direction for 16 and the anisotropy constant within a factor of two for 10, but another order can reverse its sign. r²SCAN has no unique form for spins that can tilt. On 60 random magnets with small cells, in the DFT code but with smearing, older PAW data and coarser k-meshes, the spin–orbit part in its multicollinear form, which we trust less, differed from the projected form's by a median of 21%, and had the other sign for 6. In the projected form, second variation came within 10% of self-consistent runs for 56 of the 58 of those that had both."}, "notes": ["With so heavy an element, second variation can be a third off a self-consistent result.", "The anisotropy is for 0 K, and includes the dipolar energy. We haven't tested the orbital moments against measurements.", "The remaining notes are on the crystal's structure and ground state.", "r²SCAN puts the magnetic metals Cr, Fe and Co too low in energy beside many of their compounds, so one that has been made can seem unstable, most of all where that element is among its competing phases.", "A non-collinear magnetic order, of which none was calculated, may be lower.", "r²SCAN can give a metal moments that are too large, or that the real one lacks, and can choose the wrong order."], "structure": {"cell": {"a": 5.36, "c": 3.8}, "sites": [["Fe", "1a", 0, 0, 0], ["Rh", "2f", 0, 0.5, 0], ["Rh", "4k", 0.2497, 0.2497, 0.5], ["Ir", "1c", 0.5, 0.5, 0]], "relaxed_in": "r²SCAN", "starting_structure": "a calculated one from the Alexandria database"}, "values": {"anisotropy_constant_MJ_per_m3": -1.08, "anisotropy_energy_meV_per_magnetic_atom": -0.74, "easy_plane_at_right_angles_to": "c", "direction_is_clear_of_the_k_point_error": true, "orbital_moments_μB": {"spins along c": {"Fe": 0.037}, "spins along [110]": {"Fe": 0.049}}}, "ground_state": {"method": "r²SCAN", "program": "dft", "energy_above_hull_meV_per_atom": 23, "magnetic_order": "antiferromagnetic"}, "notes_on_the_results": {"notes": ["In the calculated order, spins are opposed in all of the Fe–Fe pairs at 3.80 Å and in all at 5.36 Å. The real crystal's pattern can be another.", "Spin–orbit coupling is added to the collinear state by second variation. In r²SCAN the spin moments within atomic spheres are Fe ±3.37 μB.", "The spins lie in the plane at right angles to c. Along c they cost 0.74 meV per magnetic atom more, so K = −1.08 MJ/m³, to within about 0.05 from the k-points and how they are summed.", "In meV per magnetic atom, the energy along [110] less that along c is made of −0.65 from spin–orbit coupling in second variation with smearing, −0.07 from removing the smearing and −0.02 from the dipolar fields between the atoms (without a sample's shape). Half the change in each element's spin–orbit energy is Fe −0.29, Rh +0.07, Ir −0.38. That splits what two elements cause together equally between them, and would add up to the first part if second order were exact.", "Orbital moments are means over a site's atoms, projected on orthogonalised (Löwdin) atomic orbitals, in second variation, and positive where parallel to the atom's spin.", "The dipolar part is summed over the spin density of the run without spin–orbit coupling. It leaves out each atom's field on itself, taking an atom to be all the points that lie nearest to it.", "In its projected form, r²SCAN sees the spin density only along the direction that is being tested, so a tilt of the spins away from that direction has no exchange field.", "The finest k-mesh has 5,832 points. The directions' energies are summed on it by tetrahedra, which have no smearing but converge more slowly with the k-mesh. The density, the spin and orbital moments and the elements' shares have a Gaussian smearing of 0.1 eV. The PAW data and the cutoff, of 627 eV, are the defaults of the DFT code.", "The remaining notes are on the crystal's structure and ground state.", "The crystal lies 23 meV per atom above another structure of this formula, one built by analogy with a form of ScRh₆Ir, in space group Fm-3m."]}, "run_times": {"this_property": ["r²SCAN single point (16 atoms, 6×6×6 k-mesh, spin-polarised): 24 s on 8 vCPUs (Intel Xeon).", "NumPy and SciPy, dipolar sum over the spin density: 7 s on 8 vCPUs (Intel Xeon).", "r²SCAN single point with force-theorem magnetic anisotropy, continued from the converged state, 2 runs (16 atoms, 6×6×6 k-mesh, spin-polarised): 5.6 min (12×12×12 k-mesh for the non-self-consistent bands) and 14 min (18×18×18 k-mesh for the non-self-consistent bands) on 8 vCPUs (Intel Xeon).", "Together these used 2.7 vCPU-hours."]}}